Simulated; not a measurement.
{"formula": "LaPt2P2", "space_group": "P4/nmm", "property": "Bader charges", "method": {"name": "r²SCAN, with Bader's analysis of the density", "program": "our DFT code", "known_error": "In our tests on over 100 crystals, our DFT code's and VASP's mean charges of an element differed by 0.01 e in the median, and by about 0.3 e at most, in perchlorates, where our DFT code's match a calculation with all the electrons."}, "notes": ["Sites are numbered by element in the order of the structure's list, and are given only where an element's atoms differ by 0.05 e or more.", "A Bader charge is not an oxidation state: in a salt it's usually smaller, and in an alloy it also counts how the atoms share the space.", "Our own script averages the atoms' charges, and gives any maximum of the density on a bond between two like atoms of a non-metal or metalloid to those atoms.", "Electrons between the atoms, as in an electride, count as an atom's unless the density has a maximum there.", "The values leave out spin–orbit coupling."], "caution": "The crystal's structure or ground state is in some doubt; see the notes after the results.", "structure": {"origin_choice": 2, "cell": {"a": 4.361, "c": 9.485}, "sites": [["La", "2c", 0.25, 0.25, 0.2527], ["Pt", "2a", 0.75, 0.25, 0], ["Pt", "2c", 0.25, 0.25, 0.6115], ["P", "2b", 0.75, 0.25, 0.5], ["P", "2c", 0.25, 0.25, 0.8684]], "relaxed_in": "r²SCAN", "starting_structure": "a calculated one from the Alexandria database"}, "values": {"mean_charges_e": {"La": 1.67, "Pt": -0.62, "P": -0.22}, "charges_of_unlike_sites_e": {"Pt1": -0.56, "Pt2": -0.67, "P1": -0.17, "P2": -0.27}, "mean_basin_volumes_Å3": {"La": 19.8, "Pt": 19.6, "P": 15.6}}, "ground_state": {"method": "r²SCAN", "program": "our DFT code", "energy_above_hull_meV_per_atom": 95, "magnetic_order": "none"}, "notes_on_the_results": {"notes": ["The remaining notes are on the crystal's structure and ground state.", "Another structure of this formula, one built by analogy with a form of PrPt₂P₂, in space group I4/mmm, lies 11 meV per atom below the crystal."]}, "run_times": {"this_property": ["Our DFT code, r²SCAN single point with Bader charges (10 atoms, 486 k-points): 43 s on 4 vCPUs (Intel Xeon)."]}}